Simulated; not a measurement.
{"formula": "Mn2Rh4Ir3", "space_group": "C2/m", "property": "Bader charges", "method": {"name": "r²SCAN, with Bader's analysis of the density", "program": "our DFT code", "known_error": "In our tests on over 100 crystals, our DFT code's and VASP's mean charges of an element differed by 0.01 e in the median, and by about 0.3 e at most, in perchlorates, where our DFT code's match a calculation with all the electrons."}, "notes": ["Sites are numbered by element in the order of the structure's list, and are given only where an element's atoms differ by 0.05 e or more.", "A Bader charge is not an oxidation state: in a salt it's usually smaller, and in an alloy it also counts how the atoms share the space.", "Our own script averages the atoms' charges, and gives any maximum of the density on a bond between two like atoms of a non-metal or metalloid to those atoms.", "Electrons between the atoms, as in an electride, count as an atom's unless the density has a maximum there.", "The values leave out spin–orbit coupling.", "The remaining notes are on the crystal's structure and ground state.", "r²SCAN can give a metal moments that are too large, or that the real one lacks, and can choose the wrong order."], "values": {"mean_charges_e": {"Mn": 0.94, "Rh": -0.18, "Ir": -0.39}, "charges_of_unlike_sites_e": {"Rh1": -0.13, "Rh2": -0.23, "Ir1": -0.47, "Ir2": -0.34}, "mean_basin_volumes_Å3": {"Mn": 9.5, "Rh": 14.2, "Ir": 16.1}}, "structure": {"cell": {"a": 8.518, "b": 3.817, "c": 8.071, "beta": 108.54}, "sites": [["Mn", "4i", 0.3346, 0, 0.779], ["Rh", "4i", -0.0017, 0, 0.3306], ["Rh", "4i", 0.3341, 0, 0.1108], ["Ir", "2a", 0, 0, 0], ["Ir", "4i", 0.3351, 0, 0.4492]], "relaxed_in": "r²SCAN", "starting_structure": "a calculated one from the Alexandria database"}, "ground_state": {"method": "r²SCAN", "program": "our DFT code", "energy_above_hull_meV_per_atom": 8, "magnetic_order": "antiferromagnetic"}, "run_times": {"this_property": ["Our DFT code, r²SCAN single point with Bader charges (18 atoms, 350 k-points, spin-polarised): 72 s on 16 vCPUs (AMD EPYC)."]}}